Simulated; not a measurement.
{"formula": "KCu3Te2", "space_group": "C2/m", "property": "point defect", "of": {"defect": "V on Cu's site", "site": ["Cu", "4i", 0.4173, 0, 0.4094]}, "method": {"name": "r²SCAN supercell at one k-point, searched from several starting structures in PBEsol, corrected for its size, and set against HSE06's band edges", "program": "VASP 6.6.1, with our DFT code for the band edges and the permittivity, and pydefect 0.10.1 for the correction", "known_error": "Twenty-nine levels of Ti to Cu, nearly all in tetrahedral semiconductors, were 0.2 eV from measured ones on average, but both in gaps of over 3.5 eV were 0.8 too high; formation energies were 0.5 eV off for Schottky and Frenkel pairs, nearly all in halides, and a like calculation of neutral oxygen vacancies was 0.8 eV off."}, "notes": ["The band edges are HSE06's, by our DFT code, 1.4 eV apart. Aligned by the mean electrostatic potential, HSE06's valence-band top lies 0.41 eV below r²SCAN's, and its conduction-band bottom 0.07 eV above r²SCAN's, whose gap is 0.88 eV with the supercell's settings. These values leave out spin–orbit coupling, which narrows the ground state's gap by 0.06 eV. Unless it is said below, a deep level stays put while those edges move, so its depth changes by that edge's shift.", "Only the nearest neighbours are listed, so longer bonds may be left out.", "The remaining notes are on the crystal's structure and ground state.", "r²SCAN puts Cu's and Ag's filled d levels too high, so such a compound's gap is typically 0.6 to 1.1 eV too narrow, and can close."], "caution": "Some of these results are doubtful; see the notes after them.", "values": {"stable_charges": null, "transition_levels": null, "formation_energy_with_fermi_level_at_valence_band_top_eV": null, "formation_energy_with_fermi_level_in_mid_gap_eV": null}, "structure": {"cell": {"a": 16.455, "b": 4.233, "c": 8.694, "beta": 111.02}, "sites": [["K", "4i", 0.1312, 0, 0.0438], ["Cu", "4i", 0.0863, 0, 0.4147], ["Cu", "4i", 0.3004, 0, 0.5227], ["Cu", "4i", 0.4173, 0, 0.4094], ["Te", "4i", 0.2034, 0, 0.6993], ["Te", "4i", 0.4782, 0, 0.7513]], "relaxed_in": "r²SCAN", "starting_structure": "a measured one from the Crystallography Open Database"}, "ground_state": {"method": "r²SCAN", "program": "our DFT code", "energy_above_hull_meV_per_atom": 20, "magnetic_order": "none"}, "notes_on_the_results": {"notes": ["Charges from +4 to −2 were calculated, in a supercell of 48 atoms whose images lie 9.8 Å apart. There, at one mean-value k-point, away from Γ, VASP relaxed 42 defect structures with PBEsol, and then, with r²SCAN, the best at each charge that the defect held. A relaxation stops, often at its first step in the second functional, once it is predicted to gain under 4 meV more in the first or 8 meV in the second, and that gain is counted. One that runs out of steps may have up to 50 meV left. The size correction (after Kumagai and Oba) uses a static permittivity taken as 10 to 20 by axis. In our DFT code's perturbation theory with r²SCAN a polar vibration is too near zero in frequency to fix the permittivity, and that vibration is taken as real and very soft. Of three sites it is on the one that is lowest at a charge of +4, by 0.15 and 0.39 eV in PBEsol. Its other charges were started only there, and on another site its levels may differ.", "The defect's levels aren't settled, since at a charge of −2 the whole cell rearranged. Started from the same rearrangement, the perfect supercell gains nothing that matters in PBEsol, so the rearrangement is the defect's own, and reaches too far for this cell.", "The study goes on without counting those runs of the defect, so none of the numbers below is settled. That leaves no calculated state at a charge of −2, though one there may be stable. It may lie far lower, so any formation energy below may be far too high, and any charge beyond those that were calculated is a guess. As the Fermi level rises through the gap, the defect's charge goes from +2 to +1, then 0, then −1. (+2/+1) lies 0.11 eV above the valence-band top and 1.25 eV below the conduction-band bottom. (+1/0) lies 0.50 eV above the valence-band top and 0.86 eV below the conduction-band bottom. (0/−1) lies 0.71 eV above the valence-band top and 0.65 eV below the conduction-band bottom.", "At a charge of +2, with two unpaired electrons and 86% of the atoms' spin on one V, it has 4 Te at 2.66 to 2.69 Å and 4 Cu at 2.67 to 2.92 Å, where Cu had 4 Cu at 2.46 to 2.62 Å and 4 Te at 2.57 to 2.82 Å, and 2 Cu atoms have moved 0.7 Å off their sites. At a charge of +1, with three unpaired electrons and 92% of the atoms' spin on one V, it has 4 Te at 2.66 to 2.79 Å and 4 Cu at 2.68 to 2.85 Å, where Cu had 4 Cu at 2.46 to 2.62 Å and 4 Te at 2.57 to 2.82 Å. At a charge of 0, with four unpaired electrons and 82% of the atoms' spin on one V, it has 5 Cu at 2.64 to 3.01 Å and 4 Te at 2.70 to 2.89 Å, where Cu had 4 Cu at 2.46 to 2.62 Å and 4 Te at 2.57 to 2.82 Å, and one Cu atom has moved 1.1 Å off its site. At a charge of −1, with five unpaired electrons and 72% of the atoms' spin on one V, it has 6 Cu at 2.68 to 2.91 Å and 4 Te at 2.78 to 2.90 Å, where Cu had 4 Cu at 2.46 to 2.62 Å and 4 Te at 2.57 to 2.82 Å, and one Cu atom has moved 1.4 Å off its site.", "Formation energy, not settled: 1.63 eV with the Fermi level in mid-gap (1.02 eV at the valence-band top and 0.98 eV at the conduction-band bottom), under the conditions of growth that favour the defect most, with chemical potentials, counted from the elements at 0 K, of −1.06 eV for V and 0.00 eV for Cu, in equilibrium with solid KCu₂Te₂ (structure by analogy), solid K₃Cu₄Te₄ (structure by analogy) and solid Cu₃VTe₄ from the Materials Project. These energies put the crystal 20 meV per atom above its competing phases of other formulas, which is within the functional's error, so it is taken as level with them, which narrows the chemical potentials' range or fixes them.", "At a charge of −1 the defect can capture a hole from the valence-band top, which frees 0.71 eV. Its luminescence isn't settled, since its levels aren't, so these numbers are only for information. The atoms then move, by 9.9 amu^½ Å in mass-weighted distance, and give 0.07 eV to phonons, so the emission peaks at 0.63 eV. Of that relaxation, 0.06 eV is the correction for the cell's size, mostly for the ions' polarisation beyond it. The motion and its forces are only those within the cell. They relax too little within the cell for the phonons' energy to be told from noise, but by a classical estimate the band is 0.15 eV wide at half its height at 300 K. The two states' parabolas cross 1.3 eV up, which is the classical barrier to capture without light. Any error in HSE06's gap passes into these energies.", "At a charge of −2 at least one starting structure didn't settle, or rearranged the whole cell, and is left out. Where V has a partly filled d or f shell, its levels are less sure, since r²SCAN misplaces such a shell. At a charge of +4 a state with two unpaired electrons lay lowest in PBEsol, but had some of its charge in a band. So the one that was kept, with no unpaired electrons, may be an excited state, and that charge more stable than it seems. That near the valence-band top, and at so high a charge, (+2/+1) may not lie in the gap at all, given the error of the correction for the cell's size.", "These further numbers aren't settled. A state at a charge of −2 isn't counted, since the whole cell rearranged. If it is counted, then by r²SCAN's own states, at +4, +3, +2, +1, 0, −1 and −2, (−1/−2) lies 0.10 eV below the conduction-band bottom. In PBEsol the perfect supercell rearranges too, and falls by 0.26 eV, so a rearranged cell's energy may include a gain that isn't the defect's.", "The test by which the rearrangement is called the defect's own counts from a perfect supercell that had already rearranged with no defect. By PBEsol, that cell's atoms had moved by 0.28 Å in the root mean square, and it had fallen by 0.26 eV (5 meV per atom). So at the search's rough settings the crystal itself isn't stable, and the rearrangement may not be the defect's own."]}, "run_times": {"this_property": ["Our DFT code, r²SCAN single point (12 atoms, 36 k-points): 8 s on 4 vCPUs (Intel Xeon 6975P-C).", "Our DFT code, HSE06 single point with band energies (12 atoms, 60 k-points, bands at 3 k-points): 1.7 min on 16 vCPUs (AMD EPYC 9R45).", "Our DFT code, HSE06 single point (12 atoms, 60 k-points): 71 s on 16 vCPUs (AMD EPYC 9R45).", "Our DFT code, r²SCAN single point with band energies (12 atoms, 80 k-points, bands at 4 k-points): 5 s on 16 vCPUs (Intel Xeon).", "Our DFT code, r²SCAN DFPT Γ-point phonons, permittivity and Born charges with their ground state (12 atoms, 96 k-points, further k-points of its own for the field's response): 2.1 min on 16 vCPUs (Intel Xeon).", "pydefect, finite-size charge corrections, 44 runs: 2 to 3 s each on 4 vCPUs, summing to 1.8 min.", "Its runs, timed or not, include those on the perfect crystal, and any on an element, but not those behind its hull of competing phases."]}}